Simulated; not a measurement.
{"formula": "Ba4InSn", "space_group": "C2/c", "property": "Bader charges", "method": {"name": "r²SCAN, with Bader's analysis of the density", "program": "our DFT code", "known_error": "In our tests on over 100 crystals, our DFT code's and VASP's mean charges of an element differed by 0.01 e in the median, and by about 0.3 e at most, in perchlorates, where our DFT code's match a calculation with all the electrons."}, "notes": ["Sites are numbered by element in the order of the structure's list, and are given only where an element's atoms differ by 0.05 e or more.", "A Bader charge is not an oxidation state: in a salt it's usually smaller, and in an alloy it also counts how the atoms share the space.", "Our own script averages the atoms' charges, and gives any maximum of the density on a bond between two like atoms of a non-metal or metalloid to those atoms.", "Electrons between the atoms, as in an electride, count as an atom's unless the density has a maximum there.", "The values leave out spin–orbit coupling."], "values": {"mean_charges_e": {"Ba": 1.05, "In": -1.88, "Sn": -2.3}, "charges_of_unlike_sites_e": {"Ba1": 1.07, "Ba2": 1.02}, "mean_basin_volumes_Å3": {"Ba": 40.6, "In": 60.8, "Sn": 75.0}}, "structure": {"cell": {"a": 11.178, "b": 15.981, "c": 7.879, "beta": 122.09}, "sites": [["Ba", "8f", 0.1268, 0.1768, 0.0785], ["Ba", "8f", 0.1936, 0.4475, 0.258], ["In", "4e", 0, 0.0096, 0.25], ["Sn", "4e", 0, 0.638, 0.25]], "relaxed_in": "r²SCAN", "starting_structure": "a calculated one from the Alexandria database"}, "ground_state": {"method": "r²SCAN", "program": "our DFT code", "energy_above_hull_meV_per_atom": 83, "magnetic_order": "none"}, "run_times": {"this_property": ["Our DFT code, r²SCAN single point with Bader charges (12 atoms, 150 k-points): 20 s on 16 vCPUs (AMD EPYC)."]}}